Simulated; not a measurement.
{"step": "MoI4* → MoI3* + I*", "face": "tetragonal MoSi₂(110)", "about": "Part of a network of reactions for the thermal atomic layer deposition of MoSi2 on itself. The slab was cut from the crystal at rev-vdW-DF2's lattice (a = 3.215, c = 7.867 Å), and is 6.8 Å thick, with its lowest 50% of atoms held and Mo and Si outermost. In rev-vdW-DF2 its surface energy is 8% above that of the lowest face that was tried, (112), at chemical potentials midway between those of the film's equilibria with its two neighbouring solids. In rev-vdW-DF2's tests of this slab with Cl, CO and an adatom, a finer k-mesh than the energies' moved an energy of adsorption by up to 0.005 eV (0.2%), a wider cell (where the site was the same) by 0.007 eV (0.3%), and more held layers by 0.04 eV (2.1%), where the percentages are of those energies' mean size. The film is taken to be this form of the crystal, though it may grow in another, or be amorphous.", "method": "Plane-wave PAW DFT in our DFT code. rev-vdW-DF2 made the structures and vibrations, from starts that learned potentials proposed, and r²SCAN+rVV10, optB88-vdW and RPBE are single points on those structures. optB88-vdW is close kin to rev-vdW-DF2, so their agreement shows little, and RPBE has no dispersion, so it binds large fragments too weakly. A star marks what is adsorbed. Each fragment is alone in its cell on a clean face, where a film that grows is crowded and rough. Energies are electronic, with no zero-point energy unless they say so. The slab is Mo28Si56, with its lowest 42 atoms held, in a cell of 1.25 nm² by 22.5 Å, with a dipole correction. Its k-mesh is 2×2 shifted for structures and 3×3 for energies, which are extrapolated from a Gaussian smearing of 0.2 eV. Each energy had a search for lower electronic states. rev-vdW-DF2's also tested for a magnet, and the other methods have spin only where it found one. Wavenumbers are with the slab held still, so by the reduced mass the stretch of a bond to one of its atoms is too low, by up to about half where that atom is much the lighter. Reactants and products are each at their lowest found, and apart, from runs that aren't among those timed here. For a metal complex that any cycle doses, a whole silane, H2, O2, O3 and N2O, that is only among the forms in which it lands from the gas. Free molecules and solids were relaxed in rev-vdW-DF2 too, in cells and meshes of their own, and each method has one cutoff for them and the slab. Atoms count as bonded within 1.22 times the sum of their covalent radii plus 0.1 Å, and hollows of different stacking aren't told apart.", "search": "The learned potential PET-MAD began 18 scans and 40 guesses with the bonds half made, and refined the lowest, which it also tried at 24 other places. Another learned potential climbed from 32 copies of the lowest tops. DFT tried 3 of the lowest paths, and a lower one may exist. Moves between sites and conformers are taken to be faster than the step. One calculator jumped between all these structures, which is the likely cause of any warning on its trajectory's energy.", "known_errors": ["Against 15 barriers of small molecules on Ru, Rh, Ir and NiAl, derived from measurements (three are those of functionals that match molecular beams, one of them RPBE), the mean absolute error was 0.41 eV (46% of the mean size) in rev-vdW-DF2, 0.50 (55%) in r²SCAN+rVV10, 0.35 (39%) in optB88-vdW and 0.16 (18%) in RPBE. On average rev-vdW-DF2 put the 7 from the gas 0.56 eV (77%) too low, the 5 splittings on the surface 0.29 eV (31%) too low and the 3 recombinations 0.28 eV (22%) too high. In rev-vdW-DF2, 29 differences between them of over 0.2 eV (0.87 on average) were 58% off, and 86% had the right sign. So rev-vdW-DF2 missed our pass mark (0.2 eV and 25%, with differences under 50% off and 85% right in sign). RPBE met it. Trends between faces are barely tested. No measured case had a halogen, a precursor or a large ligand, or was on Mo or a silicide.", "In all 26 whole reactions that were checked against tabulated enthalpies (of metal halides, carbonyls and RuO₄), all four methods put the way from the gaseous precursor to the film too far uphill, by a mean 1.6 to 1.9 eV a molecule (47% to 57% of the mean size). Their spread doesn't show this error, and how it's shared among the steps is unknown.", "A random 162 steps were searched again on PET-MAD alone, about three times as hard and from another seed. In rev-vdW-DF2 its top was over 0.1 eV lower (about 14% of a typical barrier) in 24, and that much higher in 11. Only 10 of the lower ones were converged saddles that lead to the products, and those were at most 0.5 eV lower.", "As a test of the program alone, VASP made r²SCAN+rVV10 single points on the same structures for 1099 steps of smaller fragments without spin. Its barriers differed from our DFT code's by a mean 0.004 eV (0.6% of their mean size), and by at most 0.03."], "outcome": "The top is a saddle that was converged on DFT's forces, with a negative curvature along its mode. DFT relaxations from its two sides gave the structures before and after it. Those could stop at 0.05 eV/Å, so either may be a shelf and no true minimum.", "top_above_the_reactants_eV": {"rev-vdW-DF2": 0.53, "r²SCAN+rVV10": 0.58, "optB88-vdW": 0.47, "RPBE": 0.5, "range": "0.11 eV, 21% of their mean size (0.11 eV without RPBE)"}, "top_above_the_free_molecule_eV": {"rev-vdW-DF2": -5.55, "r²SCAN+rVV10": -5.54, "optB88-vdW": -5.43, "RPBE": -3.32, "range": "2.23 eV, 45% of their mean size (0.12 eV without RPBE)", "signs": "agree"}, "reaction_energy_eV": {"rev-vdW-DF2": 0.32, "r²SCAN+rVV10": 0.51, "optB88-vdW": 0.26, "RPBE": 0.15, "range": "0.36 eV, 116% of their mean size (0.25 eV without RPBE)", "signs": "agree"}, "rates": {"about": "By transition-state theory, at kT/h over the highest in free energy of the top and the two sides, with no tunnelling, diffusion or count of equivalent paths. Where two fragments meet, a constant is per site, and is to be multiplied by both coverages. The adsorbate's atoms vibrate harmonically on a rigid slab, with imaginary modes and those under 50 cm⁻¹ raised to that, which understates the entropy of what is loosely bound.", "°C": [200, 300, 400], "forward": {"rev-vdW-DF2_zero_point_change_to_the_top_eV": -0.01, "rev-vdW-DF2_prefactor_over_the_top_at_300_°C_per_s": "8.6e+12", "log10_rate_constant_per_s": {"rev-vdW-DF2": [7.4, 8.4, 9.1], "r²SCAN+rVV10": [6.9, 8.0, 8.7], "optB88-vdW": [8.1, 8.9, 9.5], "RPBE": [7.7, 8.7, 9.3], "range": [1.2, 0.9, 0.8], "range_without_RPBE": [1.2, 0.9, 0.8]}}, "backward": {"rev-vdW-DF2_zero_point_change_to_the_top_eV": -0.01, "rev-vdW-DF2_prefactor_over_the_top_at_300_°C_per_s": "2.5e+12", "log10_rate_constant_per_s": {"rev-vdW-DF2": [10.3, 10.6, 10.9], "r²SCAN+rVV10": [11.8, 11.9, 12.0], "optB88-vdW": [10.2, 10.6, 10.9], "RPBE": [8.8, 9.4, 9.9], "range": [3.0, 2.5, 2.1], "range_without_RPBE": [1.6, 1.3, 1.1]}}, "from_the_gas": {"about": "Of an ideal gas that is trapped at every collision, and then either leaves or takes this step, on 15 sites a nm².", "collisions_per_site_and_s_at_10_Pa": [3300.0, 3000.0, 2800.0], "log10_chance_per_collision": {"rev-vdW-DF2": [0.0, 0.0, 0.0], "r²SCAN+rVV10": [0.0, 0.0, 0.0], "optB88-vdW": [0.0, 0.0, 0.0], "RPBE": [0.0, 0.0, 0.0], "range": [0.0, 0.0, 0.0], "range_without_RPBE": [0.0, 0.0, 0.0]}}}, "in_rev-vdW-DF2": {"apart": {"MoI4*": "Mo to 2 Mo and 2 Si; I to 1 Mo and 1 Si (×2); I to 1 Mo (×2)", "MoI3*": "Mo to 3 Mo and 4 Si; I to 1 Mo (×3)", "I*": "I to 1 Mo"}, "along_the_path": {"before": {"eV_against_the_top_on_the_structures_mesh": -0.42, "parting_Mo1–I3_Å": 2.89, "bonded": "Mo to 2 Mo and 2 Si; I to 1 Mo (×2); I to 1 Mo and 1 Si (×2)"}, "top": {"eV_against_the_top_on_the_structures_mesh": 0.0, "parting_Mo1–I3_Å": 4.63, "bonded": "Mo to 2 Mo and 2 Si; I to 1 Mo (×4)"}, "after": {"eV_against_the_top_on_the_structures_mesh": -0.19, "parting_Mo1–I3_Å": 5.32, "bonded": "Mo to 3 Mo and 4 Si; I to 1 Mo (×4)"}}, "at_the_top": {"bonds_to_the_slab_Å": {"Mo1–Si(s)": [2.32, 2.48], "Mo1–Mo(s)": [2.84, 3.13], "I2–Mo(s)": [2.89], "I3–Mo(s)": [2.78], "I4–Mo(s)": [2.86], "I5–Mo(s)": [2.92]}, "own_bonds_Å": {"Mo1–I2": 2.72, "Mo1–I4": 2.75, "Mo1–I5": 2.91}, "bader_charge_e": -1.03, "bader_charges_e": {"Mo1": 0.44, "I2": -0.36, "I3": -0.4, "I4": -0.35, "I5": -0.36}, "work_function_eV": {"clean": 4.45, "with_it": 4.93}, "d_band_centre_of_the_bonded_atoms_when_clean_eV": -0.11, "moment_of_the_cell_μB": 0.97, "largest_move_of_a_slab_atom_Å": 0.25, "wavenumbers_cm-1": "20 22 26 32 36 47 66 83 87 93 118 118 135 167 210", "structure_Å": "Mo1 0.00 0.00 1.86; I2 1.55 -2.00 2.86; I3 -3.07 -3.35 2.74; I4 -2.38 0.99 2.80; I5 1.46 2.38 2.70; Si(s) -1.33 -1.27 0.20; Si(s) 0.47 1.00 -0.18; Mo(s) -2.10 1.35 -0.03; Mo(s) 1.32 -1.68 -0.01; Mo(s) -2.99 -3.18 -0.04; Mo(s) 2.18 2.85 -0.08"}}, "doubts": ["Some of these results are doubtful; see the notes after them."], "notes_on_the_results": {"doubts": ["On a rigid slab the saddle has no imaginary mode, so its lowest one is left out of the rates."]}, "run_times": ["a search for a fragment's poses with the learned potential PET-MAD (89 atoms): 1,150 s on 16 vCPUs (Intel Xeon).", "a search for a step's saddles with the learned potential PET-MAD (89 atoms): 1,270 s on 16 vCPUs (AMD EPYC).", "rev-vdW-DF2 search for a saddle and its ends in our DFT code, with the learned potential PET-MAD choosing the steps, 2 runs (89 atoms): 1,829 to 2,115 s each on 16 vCPUs (AMD EPYC, Intel Xeon).", "rev-vdW-DF2 relaxation of a slab in our DFT code (84 atoms): 23 s on 16 vCPUs (AMD EPYC).", "rev-vdW-DF2 single point on a slab in our DFT code, with a search for lower electronic states, 3 runs (84 to 89 atoms): 35 to 532 s each on 16 vCPUs (AMD EPYC, Intel Xeon).", "r²SCAN+rVV10 single point on a slab in our DFT code, with a search for lower electronic states, 2 runs (84 to 89 atoms): 251 to 967 s each on 16 vCPUs (Intel Xeon).", "optB88-vdW single point on a slab in our DFT code, with a search for lower electronic states, 2 runs (84 to 89 atoms): 63 to 354 s each on 16 vCPUs (AMD EPYC, Intel Xeon).", "RPBE single point on a slab in our DFT code, with a search for lower electronic states, 2 runs (84 to 89 atoms): 101 to 255 s each on 16 vCPUs (AMD EPYC, Intel Xeon).", "searches for saddles and their ends with a learned potential, and not DFT (89 atoms): 23 s on one shared H100.", "rev-vdW-DF2 force constants of an adsorbate by finite differences in our DFT code (89 atoms): 590 s on 16 vCPUs (AMD EPYC)."]}